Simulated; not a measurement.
{"formula": "Cd2Si2AsP3", "space_group": "C2", "property": "point defect", "of": {"defect": "O on P's site", "site": ["P", "4c", 0.2497, 0.2394, 0.2969]}, "method": {"name": "r²SCAN supercell at one k-point, searched from several starting structures in PBEsol, corrected for its size, and set against HSE06's band edges", "program": "VASP 6.6.1, with our DFT code for the band edges and the permittivity, and pydefect 0.10.1 for the correction", "known_error": "Twenty donors' levels were 0.15 eV from measured ones on average, but the seven deeper than 0.1 eV were 0.4 off and the worst 1.4; formation energies were 0.5 eV off for Schottky and Frenkel pairs, nearly all in halides, and a like calculation of neutral oxygen vacancies was 0.8 eV off."}, "notes": ["O₂ is taken as no richer than at 1000 K and 1 bar, and all else is at 0 K.", "Only the nearest neighbours are listed, so longer bonds may be left out.", "The remaining notes are on the crystal's structure and ground state.", "The gap in r²SCAN is typically 20 to 30% too narrow, by our tests."], "caution": "Some of these results are doubtful; see the notes after them.", "structure": {"cell": {"a": 12.007, "b": 5.73, "c": 5.77, "beta": 118.15}, "sites": [["Cd", "4c", 0.1289, 0, 0.8713], ["Si", "4c", 0.1271, 0.4871, 0.3822], ["As", "2a", 0, 0.7016, 0], ["P", "2b", 0, 0.2861, 0.5], ["P", "4c", 0.2497, 0.2394, 0.2969]], "relaxed_in": "r²SCAN", "starting_structure": "a calculated one from the Open Quantum Materials Database"}, "values": {"host_band_gap_eV": 1.91, "stable_charges": [1, -1], "transition_levels": [{"charges": "+1/-1", "above_valence_band_eV": 1.47, "below_conduction_band_eV": 0.44}], "formation_energy_with_fermi_level_at_valence_band_top_eV": {"+1": 1.06, "0": 2.65, "-1": 4.01, "-2": 6.22, "-3": 8.37}, "formation_energy_with_fermi_level_in_mid_gap_eV": 2.02, "growth_for_these_energies": {"favours_the_defect": "most", "chemical_potentials_from_elements_at_0_K_eV": {"O": -4.53, "P": -0.56}, "in_equilibrium_with": ["elemental Si", "solid CdSiAs₂ from the Materials Project", "solid CdSiP₂ from the Materials Project", "solid Cd₃As₂ from the Materials Project", "solid SiO₂ from the Materials Project"]}, "capture_of_a_carrier": {"charge_before": -1, "captures": "hole", "zero_phonon_line_eV": 1.36, "relaxation_energy_eV": 0.69, "mean_phonon_energy_meV": 25, "huang_rhys_factor": null, "classical_barrier_to_nonradiative_capture_eV": 0.16, "emission_peak_if_radiative_eV": 0.67, "emission_width_at_300_K_eV": 0.46}}, "ground_state": {"method": "r²SCAN", "program": "our DFT code", "energy_above_hull_meV_per_atom": 3, "magnetic_order": "none"}, "notes_on_the_results": {"notes": ["Charges from +1 to −3 were calculated, in a supercell of 48 atoms whose images lie 10.5 Å apart. There, at one mean-value k-point, away from Γ, VASP relaxed 20 defect structures with PBEsol, and then, with r²SCAN, the best at each charge that the defect held. A relaxation stops, often at its first step in the second functional, once it is predicted to gain under 4 meV more in the first or 8 meV in the second, and that gain is counted. One that runs out of steps may have up to 50 meV left. The size correction (after Kumagai and Oba) uses a static permittivity of 12.1 to 12.8 by axis. Of two sites it is on the one that is lowest at a charge of +1, by 0.06 eV in PBEsol. Its other charges were started only there, and on another site its levels may differ.", "Aligned by the mean electrostatic potential, HSE06's valence-band top lies 0.27 eV below r²SCAN's, and its conduction-band bottom 0.10 eV above r²SCAN's, whose gap is 1.53 eV with the supercell's settings. Unless it is said below, a deep level stays put while those edges move, so its depth changes by that edge's shift.", "The level (+1/−1) takes more than one electron at once (negative U), and there the charge 0 lies 0.11 eV higher.", "At a charge of +1, it has 2 Si at 1.70 Å, where P had 2 Si at 2.26 Å and 2 Cd at 2.58 Å (of which 2 Cd are now 3.50 to 3.56 Å away), and lies 0.8 Å off the site. At a charge of −1, it has 2 Si at 1.65 to 1.72 Å, where P had 2 Si at 2.26 Å and 2 Cd at 2.58 Å (of which 2 Cd are now 3.14 to 3.45 Å away), and lies 1.0 Å off the site, and one Si atom has moved 0.9 Å towards the defect's site.", "At a charge of −3 it or the atoms near it can rearrange, but the best such structure that was found misses being stable by 0.55 eV where it comes nearest: it has 2 Si at 1.62 to 1.70 Å, where P had 2 Si at 2.26 Å and 2 Cd at 2.58 Å (of which 2 Cd are now 3.21 to 3.35 Å away), and lies 1.1 Å off the site, and one Si atom has moved 1.6 Å towards the defect's site.", "These energies put the crystal 3 meV per atom above its competing phases of other formulas, which is within the functional's error, so it is taken as level with them, which narrows the chemical potentials' range or fixes them.", "At a charge of −1 the defect can capture a hole from the valence-band top, which frees 1.36 eV. The atoms then move, by 9.4 amu^½ Å in mass-weighted distance, and give 0.69 eV to phonons, so the emission peaks at 0.67 eV. Of that relaxation, 0.03 eV is the correction for the cell's size, mostly for the ions' polarisation beyond it. The motion and its forces are only those within the cell. By the forces that set off that motion, the phonons' mean energy is 25 meV, and so the Huang–Rhys factor is 28. That makes the band 0.31 eV wide at half its height in the cold, and 0.46 eV at 300 K. The two states' parabolas cross 0.16 eV up, which is the classical barrier to capture without light. Any error in HSE06's gap passes into these energies. This capture is at the level (0/−1), 1.36 eV above the valence-band top and 0.55 eV below the conduction-band bottom. That isn't among the levels above, since the state at a charge of 0 misses being stable by 0.11 eV where it comes nearest. In that state, with one unpaired electron and 64% of the atoms' spin on two Cd, one As and one P, it has 2 Si at 1.71 Å, where P had 2 Si at 2.26 Å and 2 Cd at 2.58 Å (of which 2 Cd are now 3.11 Å away), and lies 0.9 Å off the site. Stiff modes rule the phonons' mean energy, and far softer ones the atoms' motion, so that Huang–Rhys factor can't be trusted. In our tests in GaN, this method's emission peaks were 0.15 to 0.9 eV too low.", "These further numbers aren't settled. At a charge of 0 the search for a trapped electron found one that is bound by 0.08 eV, but only 17% of it lies on its leading atom. The distortion that traps the electron costs 1.21 eV, so that its light would peak at 0.62 eV."]}, "run_times": {"this_property": ["Our DFT code, r²SCAN single point (8 atoms, 60 k-points): 8 s on 4 vCPUs (AMD EPYC).", "Our DFT code, HSE06 single point with band energies (8 atoms, 60 k-points, bands at 5 k-points): 96 s on 16 vCPUs (AMD EPYC).", "Our DFT code, r²SCAN single point with band energies (8 atoms, 5×5×5 k-mesh, bands at 4 k-points): 11 s on 4 vCPUs (AMD EPYC).", "Our DFT code, r²SCAN DFPT Γ-point phonons, permittivity and Born charges with their ground state (8 atoms, 96 k-points, further k-points of its own for the field's response): 45 s on 16 vCPUs (AMD EPYC).", "pydefect, finite-size charge corrections, 26 runs: 2 to 4 s each on 4 vCPUs, summing to 60 s.", "Its runs, timed or not, include those on the perfect crystal, and any on an element, but not those behind its hull of competing phases."]}}